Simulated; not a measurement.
{"material": "amorphous SiO₂/largely crystalline HfO₂ with an oxide layer of 50% Pb and 50% Sr", "family": "dipole layers between amorphous silica and largely crystalline hafnia", "design": {"dopant": "Sr", "codopant": "Pb", "share": 50}, "added_cations_1e14_per_cm2": {"Pb": 3.63, "Sr": 3.63}, "method": "Learned potentials made this structure. NEP89 quenched the two films, and PET-MAD relaxed them, and then, with every mass set to 25 u, melted the middle of the stack at 5000 K, held it at 3200 K for 4.5 ps, cooled it to 1400 K in 9 ps and then to 100 K, and relaxed it. r²SCAN at 500 eV (PAW, Γ point, dipole correction) then relaxed it for up to 12 steps, towards 0.12 eV/Å. Atoms tagged 0 stayed where the potentials put them, and those tagged 2 moved as one body. The undoped stacks' and crystalline oxides' values were calculated beforehand in the DFT code, with the same PAW files. A threshold shift is the vacuum step of a blank, which is the same stack with a layer of HfO₂, less this stack's.", "check_against_measurements": "This method missed its check: for six elements, differences between mean shifts were 0.32 V off, where 0.25 was allowed and predicting no change gives 0.44. That supports a large change's direction, and not its size. The other quantities are unchecked. No measured shift was compared for Pb. Measured with Sr alone, in other stacks: the most negative of five caps of unknown dose (Kirsch et al., Applied Physics Letters, 2008), whose shifts were 0.25 to 0.6 V in size (Sivasubramani et al., VLSI Symposium 2007).", "limits": "There is no silicon channel, gate metal or fixed charge, and the layer was put at the interface by hand. The potentials have no explicit long-range electrostatics. PET-MAD's energies favour large dipoles more than r²SCAN's do, so it probably exaggerates differences between layers. The slab's free faces can set its gap. The melt's height is fixed by an assumed volume for each oxide, which the added thickness mostly repeats.", "note": "This is one small glass. Its step scatters from glass to glass by 0.6 to 1.2 V, depending on the layer, so only the mean of many is a prediction. A state's shares are as the DFT code divides it among the atoms, and another division would give other shares.", "zero_of_the_shifts": "The blank only adds HfO₂ to HfO₂, which should shift nothing, yet its vacuum step lies 0.26 ± 0.05 V from that of the stack with no layer, for an unknown cause. So the zero of these shifts is unsure by about that much, and those from the blank were mostly more negative than the measured ones.", "threshold_shift_of_all_cells_V": {"mean": -1.064, "standard_error": 0.081, "cells": 126, "mean_from_the_stack_with_no_layer": -0.791}, "r2SCAN": {"vacuum_step_hafnia_less_silica_eV": -1.333, "slab_gap_eV": 3.262, "highest_filled_state_shares": {"O": 0.78, "Si": 0.03, "Hf": 0.0, "Pb": 0.18, "Sr": 0.02}, "lowest_empty_state_shares": {"O": 0.42, "Si": 0.0, "Hf": 0.57, "Pb": 0.0, "Sr": 0.0}, "threshold_shift_V": -0.293, "largest_force_left_eV_per_angstrom": 0.201, "dopants": {"Pb": {"effective_coordination_number": 3.81, "oxygen_bond_angstrom": 2.383, "share_of_its_oxygens_on_Si": 0.73, "share_of_its_oxygens_on_Hf": 0.4}, "Sr": {"effective_coordination_number": 5.58, "oxygen_bond_angstrom": 2.555, "share_of_its_oxygens_on_Si": 0.45, "share_of_its_oxygens_on_Hf": 0.65}}, "Si_O_Si_bridges": 42, "oxygens_on_one_Si": 13, "O_O_bonds": 0}, "structure_from_the_learned_potentials": {"cell_angstrom": [10.5, 10.5, 29.0], "elements": "O O O Si O Si Si Si O O O O O O Si O Si Si O O O O O O Si O Si O O Si Si Si O Si O O O Si Si O O O O O O O O Si O O O Si O Si O O O O O O Si O Si O Si O Si O Si O Si O O O O O O O Hf O O O O O O Hf Hf Hf O Hf O Hf O O Hf O O O O O O O O O O Hf O O Hf O O O O Hf O Hf Hf O O O O Hf O Hf O O Hf O O O Hf Hf O O Hf Hf Hf Hf O Hf Hf O O Hf O Pb Pb O O O Sr Sr Sr Sr O O O Pb Pb O", "tags": "1010001111111110011110001100010101011111001110111010111000000010011100001121121121221222111112221212112112221122111122222121122111112122222122211111111111111111", "positions_angstrom": [[9.461, 3.618, 13.718], [4.009, 0.845, 5.608], [1.717, 2.258, 11.87], [4.506, 9.771, 5.723], [3.148, 3.468, 6.075], [2.521, 4.906, 6.672], [3.304, 5.174, 9.642], [9.308, 2.943, 9.1], [7.799, 2.543, 15.267], [7.042, 6.793, 10.812], [7.305, 4.921, 14.71], [1.438, 4.032, 15.515], [2.309, 6.319, 10.221], [8.216, 10.281, 14.21], [4.52, 10.259, 13.884], [4.399, 2.02, 7.968], [7.486, 9.611, 5.914], [4.891, 1.269, 9.394], [5.857, 9.784, 13.061], [3.564, 1.041, 10.304], [7.634, 0.74, 11.736], [7.993, 0.663, 5.773], [10.472, 0.589, 6.158], [8.596, 8.468, 5.5], [7.19, 2.233, 11.266], [4.631, 7.94, 11.08], [9.773, 7.464, 6.056], [3.448, 8.718, 5.012], [9.188, 4.302, 8.185], [2.747, 0.992, 11.733], [3.411, 1.947, 6.67], [8.401, 7.639, 11.007], [0.634, 7.739, 5.166], [1.324, 3.43, 10.801], [2.069, 1.305, 7.329], [1.943, 10.108, 11.644], [1.353, 7.237, 12.516], [7.435, 10.036, 12.834], [0.797, 6.502, 11.169], [8.331, 2.933, 10.363], [2.666, 6.396, 5.964], [0.243, 10.16, 8.553], [8.718, 8.588, 9.694], [2.764, 3.734, 10.1], [0.742, 4.809, 11.383], [9.349, 5.873, 5.983], [5.634, 10.274, 9.32], [2.096, 5.302, 16.315], [0.675, 7.988, 10.058], [8.902, 1.745, 8.051], [5.887, 2.189, 10.285], [9.834, 4.478, 6.697], [4.816, 5.452, 10.171], [7.858, 3.597, 13.934], [0.317, 2.806, 9.672], [1.863, 9.152, 6.852], [10.144, 7.732, 7.633], [6.03, 9.548, 5.141], [9.42, 3.087, 5.892], [0.948, 4.583, 6.846], [9.185, 1.55, 6.451], [3.348, 5.159, 8.029], [5.53, 6.912, 10.252], [7.209, 9.273, 7.477], [2.166, 7.961, 5.738], [7.006, 3.13, 12.62], [10.173, 8.648, 8.976], [9.601, 6.626, 11.311], [1.078, 0.036, 7.213], [4.611, 9.432, 7.321], [5.838, 8.989, 8.275], [5.655, 7.423, 8.664], [4.577, 2.495, 18.888], [0.51, 1.147, 15.0], [1.607, 4.279, 23.936], [5.021, 0.468, 15.281], [9.29, 4.283, 20.086], [4.046, 0.77, 23.986], [0.2, 10.439, 16.556], [8.119, 0.887, 19.85], [1.642, 2.532, 21.979], [3.05, 6.175, 15.362], [1.606, 0.779, 23.932], [6.859, 7.773, 23.937], [7.363, 8.188, 16.689], [5.484, 4.273, 22.463], [0.235, 4.275, 22.46], [8.152, 6.022, 23.56], [2.852, 0.512, 20.021], [6.462, 2.236, 19.794], [5.204, 9.402, 18.087], [2.794, 2.591, 20.077], [2.914, 4.541, 17.54], [4.049, 4.272, 23.987], [5.483, 0.771, 22.464], [9.296, 0.775, 23.988], [9.862, 9.627, 18.364], [1.644, 9.523, 21.978], [1.08, 3.009, 19.297], [9.299, 4.274, 23.986], [5.449, 7.887, 20.353], [7.978, 7.631, 19.644], [9.615, 2.526, 22.17], [9.956, 1.804, 17.305], [7.013, 5.583, 18.221], [8.15, 9.522, 23.562], [9.62, 9.527, 22.173], [4.367, 2.522, 22.173], [1.316, 9.723, 19.497], [3.428, 4.483, 20.123], [6.894, 6.024, 21.977], [9.618, 6.024, 22.167], [0.095, 8.168, 20.363], [10.265, 2.993, 15.451], [5.508, 0.617, 20.444], [9.647, 2.325, 19.178], [8.149, 2.524, 23.563], [4.368, 9.521, 22.17], [6.895, 9.518, 21.979], [6.858, 4.276, 23.933], [1.608, 7.772, 23.93], [7.39, 4.064, 16.618], [1.644, 6.02, 21.974], [7.809, 5.563, 20.091], [4.63, 6.645, 17.905], [4.369, 6.021, 22.17], [0.232, 0.777, 22.463], [0.054, 0.675, 20.365], [2.741, 8.341, 19.382], [6.134, 4.282, 20.278], [6.305, 7.686, 18.229], [4.355, 9.491, 19.85], [9.3, 7.772, 23.983], [5.378, 3.802, 16.789], [0.235, 7.773, 22.458], [5.487, 7.771, 22.463], [2.899, 6.021, 23.559], [2.898, 2.523, 23.562], [4.048, 7.771, 23.987], [4.705, 4.747, 18.49], [2.9, 9.52, 23.561], [6.892, 2.522, 21.98], [6.855, 0.772, 23.933], [8.869, 9.447, 20.067], [3.567, 8.99, 14.202], [3.5, 6.842, 13.209], [3.746, 2.278, 16.388], [3.766, 0.945, 13.008], [1.851, 10.256, 17.575], [0.21, 8.805, 15.522], [0.261, 9.454, 13.228], [1.625, 6.029, 19.405], [9.406, 6.888, 16.045], [3.102, 8.288, 16.585], [7.665, 2.848, 18.328], [9.349, 4.448, 16.633], [8.227, 8.714, 12.229], [7.128, 0.055, 16.171], [2.872, 8.87, 9.932], [1.114, 6.358, 17.074]]}, "structure_after_r2SCAN": {"cell_angstrom": [10.5, 10.5, 29.0], "elements": "O O O Si O Si Si Si O O O O O O Si O Si Si O O O O O O Si O Si O O Si Si Si O Si O O O Si Si O O O O O O O O Si O O O Si O Si O O O O O O Si O Si O Si O Si O Si O Si O O O O O O O Hf O O O O O O Hf Hf Hf O Hf O Hf O O Hf O O O O O O O O O O Hf O O Hf O O O O Hf O Hf Hf O O O O Hf O Hf O O Hf O O O Hf Hf O O Hf Hf Hf Hf O Hf Hf O O Hf O Pb Pb O O O Sr Sr Sr Sr O O O Pb Pb O", "tags": "1010001111111110011110001100010101011111001110111010111000000010011100001121121121221222111112221212112112221122111122222121122111112122222122211111111111111111", "positions_angstrom": [[9.044, 3.821, 13.536], [4.009, 0.845, 5.608], [1.641, 2.317, 11.804], [4.506, 9.771, 5.723], [3.148, 3.468, 6.075], [2.521, 4.906, 6.672], [3.368, 5.182, 9.635], [9.304, 2.938, 9.091], [7.296, 2.643, 14.92], [7.101, 6.845, 10.828], [6.887, 5.103, 14.545], [0.87, 3.916, 15.208], [2.398, 6.336, 10.2], [7.983, 10.251, 14.505], [4.275, 10.202, 13.825], [4.399, 2.02, 7.968], [7.486, 9.611, 5.914], [4.873, 1.25, 9.364], [5.729, 9.829, 13.165], [3.54, 1.075, 10.262], [7.507, 0.932, 12.029], [7.993, 0.663, 5.773], [10.472, 0.589, 6.158], [8.596, 8.468, 5.5], [7.112, 2.309, 11.243], [4.675, 7.933, 11.084], [9.773, 7.464, 6.056], [3.448, 8.718, 5.012], [9.188, 4.302, 8.185], [2.621, 1.018, 11.621], [3.411, 1.947, 6.67], [8.388, 7.78, 11.113], [0.634, 7.739, 5.166], [1.292, 3.479, 10.712], [2.069, 1.305, 7.329], [1.807, 10.157, 11.424], [1.548, 7.2, 12.415], [7.31, 10.148, 13.038], [0.844, 6.547, 11.112], [8.367, 2.873, 10.387], [2.666, 6.396, 5.964], [0.243, 10.16, 8.553], [8.756, 8.669, 9.768], [2.782, 3.771, 10.124], [0.611, 4.883, 11.16], [9.349, 5.873, 5.983], [5.607, 10.246, 9.334], [1.515, 5.196, 15.974], [0.683, 7.892, 9.967], [8.902, 1.745, 8.051], [5.916, 2.165, 10.17], [9.834, 4.478, 6.697], [4.893, 5.44, 10.146], [7.444, 3.808, 13.716], [0.339, 2.801, 9.58], [1.863, 9.152, 6.852], [10.144, 7.732, 7.633], [6.03, 9.548, 5.141], [9.42, 3.087, 5.892], [0.948, 4.583, 6.846], [9.185, 1.55, 6.451], [3.348, 5.159, 8.029], [5.58, 6.915, 10.255], [7.209, 9.273, 7.477], [2.166, 7.961, 5.738], [6.67, 3.414, 12.349], [10.17, 8.654, 8.966], [9.668, 6.932, 11.592], [1.078, 0.036, 7.213], [4.611, 9.432, 7.321], [5.838, 8.989, 8.275], [5.655, 7.423, 8.664], [3.874, 2.367, 18.512], [-0.01, 1.103, 14.695], [0.833, 4.15, 23.569], [4.547, 0.409, 15.27], [8.662, 4.184, 19.821], [3.272, 0.641, 23.619], [-0.631, 10.282, 16.038], [7.368, 0.757, 19.477], [0.868, 2.404, 21.613], [2.508, 6.049, 15.056], [0.832, 0.65, 23.566], [6.085, 7.645, 23.57], [6.708, 8.129, 16.449], [4.71, 4.144, 22.096], [-0.539, 4.147, 22.094], [7.378, 5.893, 23.194], [2.092, 0.38, 19.642], [5.745, 2.097, 19.452], [4.527, 9.299, 17.782], [2.084, 2.454, 19.723], [2.275, 4.424, 17.227], [3.275, 4.143, 23.62], [4.709, 0.642, 22.097], [8.522, 0.646, 23.622], [9.072, 9.479, 17.938], [0.87, 9.395, 21.612], [0.394, 2.868, 18.906], [8.525, 4.145, 23.62], [4.67, 7.753, 20.001], [7.23, 7.496, 19.384], [8.841, 2.398, 21.804], [9.217, 1.636, 16.957], [6.364, 5.501, 17.91], [7.376, 9.393, 23.195], [8.846, 9.398, 21.806], [3.593, 2.393, 21.806], [0.556, 9.634, 19.031], [2.738, 4.332, 19.798], [6.12, 5.896, 21.611], [8.844, 5.896, 21.8], [-0.647, 8.062, 19.98], [9.687, 2.907, 15.218], [4.734, 0.503, 20.088], [8.954, 2.212, 18.807], [7.375, 2.395, 23.197], [3.594, 9.392, 21.804], [6.121, 9.39, 21.613], [6.084, 4.147, 23.567], [0.834, 7.644, 23.563], [6.806, 4.017, 16.38], [0.87, 5.892, 21.608], [7.132, 5.435, 19.786], [3.947, 6.514, 17.573], [3.595, 5.893, 21.804], [-0.542, 0.649, 22.096], [-0.712, 0.536, 19.983], [1.984, 8.25, 18.944], [5.439, 4.156, 19.921], [5.589, 7.553, 17.944], [3.591, 9.369, 19.501], [8.526, 7.643, 23.616], [4.792, 3.694, 16.467], [-0.539, 7.644, 22.092], [4.713, 7.642, 22.097], [2.125, 5.892, 23.192], [2.124, 2.395, 23.195], [3.274, 7.642, 23.62], [4.033, 4.618, 18.152], [2.126, 9.392, 23.194], [6.118, 2.394, 21.614], [6.081, 0.644, 23.567], [8.152, 9.317, 19.68], [3.346, 8.895, 14.01], [3.605, 6.712, 13.182], [3.113, 2.183, 16.037], [3.573, 0.898, 12.935], [1.015, 10.192, 17.159], [-0.185, 8.605, 15.154], [0.262, 9.199, 12.92], [0.914, 5.882, 19.047], [8.801, 6.759, 15.614], [2.297, 8.199, 16.245], [7.004, 2.793, 18.056], [8.793, 4.315, 16.513], [8.097, 8.886, 12.295], [6.474, -0.065, 16.347], [2.926, 8.83, 9.894], [0.507, 6.246, 16.696]]}, "run_times": ["melt and quench of 2 cells with the learned potential PET-MAD, 64 runs (160 atoms): 3,573 to 6,079 s each on 4 vCPUs (AMD EPYC, Intel Xeon).", "r²SCAN relaxation, 128 runs (160 atoms): 104 to 586 s each on 16 vCPUs (AMD EPYC, Intel Xeon).", "HSE06 single point, 4 runs (160 atoms): 405 to 635 s each on 16 vCPUs (AMD EPYC)."]}